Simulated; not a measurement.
{"formula": "TiAs2O7", "space_group": "P2_1/c", "property": "band gap under pressure", "method": {"name": "r²SCAN, from cells of slightly less and more volume with the shape and atoms relaxed, at 0 K", "program": "dft", "known_error": "In our tests of r²SCAN on nine mostly stiff crystals without moments, the gap's dE/d ln V was on average 1.0 eV from the measured one and its dE/dP 7 meV per GPa, though a soft crystal's error per GPa can be many times that."}, "notes": ["The remaining notes are on the crystal's structure and ground state.", "In a wide-gap oxide of Ti, V, Nb, Ta, Mo or W, the gap in r²SCAN is typically 0 to 15% below the measured edge of absorption, by our tests."], "caution": "Some of these results are doubtful; see the notes after them.", "values": {"gap_slope_with_pressure_meV_per_GPa": 9.9, "gap_slope_with_log_volume_eV": -0.31, "least_direct_gap_slope_with_log_volume_eV": -0.61, "hydrostatic_bulk_modulus_GPa": 31.3}, "structure": {"cell": {"a": 5.129, "b": 12.952, "c": 9.63, "beta": 120.93}, "sites": [["Ti", "4e", 0.1394, 0.1535, 0.3454], ["As", "4e", 0.2678, 0.6893, 0.5608], ["As", "4e", 0.3779, 0.0157, 0.6901], ["O", "4e", 0.031, 0.1802, 0.1261], ["O", "4e", 0.1399, 0.5344, 0.2414], ["O", "4e", 0.1832, 0.7417, 0.1787], ["O", "4e", 0.2232, 0.1151, 0.5627], ["O", "4e", 0.3153, 0.5622, 0.6305], ["O", "4e", 0.4087, 0.2252, 0.9265], ["O", "4e", 0.4819, 0.0727, 0.3796]], "relaxed_in": "r²SCAN", "starting_structure": "a measured one from the Crystallography Open Database"}, "ground_state": {"method": "r²SCAN", "program": "dft", "energy_above_hull_meV_per_atom": 0, "band_gap_eV": 3.44, "magnetic_order": "none"}, "notes_on_the_results": {"notes": ["With 2% less and more volume (steps of 0.02 in ln V), and the shape and atoms relaxed, the pressure changes by +0.65 and −0.60 GPa, which is a bulk modulus of 31.3 GPa. Each 1% of volume changes a by 0.33%, b by 0.28% and c by 0.38%, and the angles too.", "The r²SCAN gap changes by +7 meV when squeezed and by −5 meV when stretched, so dE/d ln V is −0.31 eV and dE/dP is 9.9 meV per GPa.", "The least direct gap changes by +12 meV when squeezed and by −12 meV when stretched, so its dE/d ln V is −0.61 eV and its dE/dP is 19.4 meV per GPa.", "A slope of under 1 eV in the volume is within the method's error, so even its sign is unsure."]}, "run_times": {"this_property": ["r²SCAN relaxation in a fixed cell, 9 runs (40 atoms, 80 k-points): from 34 s (2 steps) to 82 s (7 steps) on 16 vCPUs (AMD EPYC), summing to 8.6 min.", "r²SCAN single point with band energies, 3 runs (40 atoms, 24 k-points, bands at 36 k-points): 19 to 26 s each on 16 vCPUs (AMD EPYC), summing to 64 s.", "Together these used 2.6 vCPU-hours."]}}